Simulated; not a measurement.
{"conductor": "TiAl (L10)", "space_group": "P4/mmm (123)", "shape": "a free-standing (001) film with both faces ending in Al", "atoms_in_the_bare_cut's_repeat": "Al8Ti7", "nominal_thickness_nm_at_r²SCAN's_lattice": 3.05, "series": ["The (001) films of TiAl (L10) with both faces ending in Al", "Conductors' bare films of about 3 nm in thickness"], "about": "The ballistic conductance counts the channels that are open along the current, with the atoms at rest. It's the most that this perfect periodic structure could pass, with ideal contacts, and isn't a resistivity: a real line conducts far less once it's longer than a mean free path, and roughness can scatter its surface's states most.", "method": "Plane-wave PAW DFT in VASP, in r²SCAN, PBEsol and RPBE, at 450 eV, with the datasets Al and Ti_pv, about 15 Å of vacuum and no dipole correction. The structure is r²SCAN's, and in PBEsol and RPBE it's scaled evenly to that method's own bulk volume, without being relaxed again. The self-consistent run, which gives the work function, has a Gaussian smearing of 0.06 eV, and k-points that span 60 Å or more. In its fixed potential we took the bands and their slopes at 1112 k-points in r²SCAN, on a mesh that is 3 times as fine near the Fermi level. Our own script then continued each level linearly across its cell of that mesh, found the chemical potential at 300 K, and averaged the number of open channels over the electrons' energies. The bulk's values are calculated likewise, along the same direction. The nominal thickness is that of a layer that holds the conductor's atoms at the bulk's mean volume for an atom. The excess energy is at 0 K, over as much of the bulk crystal as its atoms make, with the rest as Al metal. That is a lower bound, as the conductor may form a richer compound before it can stand beside that element. 1 fΩ m² is 10⁻¹⁵ Ω m², and one quantum is 77.5 µS.", "structure_found_by": "It's a flat cut through the crystal. It keeps r²SCAN's bulk lattice along its plane, in the shortest repeat. PBEsol relaxed all its atoms, both as cut and from a shaken start with no symmetry. The shaken one ended no lower, to within 6 meV, so r²SCAN then relaxed the other. Longer repeats and other packings weren't searched, so it needn't be the lowest form, and a real film might reconstruct or break up. r²SCAN's relaxation has 0.1 eV of smearing, and k-points that span 40 Å or more. With those it also tried a start with parallel moments and one with mixed signs. No moment of 0.1 μB stayed that lowers the cell by 3 meV, so the final runs start with no spin.", "tests": "Our sums gave free electrons' exact conductance within 1% in one, two and three dimensions, but they can miscount at a node or a small gap, usually upwards, unless the mesh there is very fine. Several metals' bulk conductances are within about 1% of those that a second code, our DFT code, gave by another method, and CoSi's and CuAl2's within 3%. A finer mesh moved most tested bulks' by at most about 1%. In seven films, of Cu, Ru, Mo, NiAl, MoP, CoSi and NbAs, a cutoff of 600 eV, 5 Å more vacuum, denser k-points or a finer mesh for the bands moved r²SCAN's conductance by at most 1.1%, its excess energy by 0.4% and its work function by 0.03 eV (0.7%). ", "lab_check": "The conductance hasn't been checked against measurements. The work functions missed our check, on 24 clean faces of ten elements, in films of 1.5 nm or more, against Derry, Kern and Worth's recommended values (as arXiv:1902.07811 quotes them). On average r²SCAN's were 0.28 eV (5.9%) off, PBEsol's 0.20 eV (4.2%) and RPBE's 0.41 eV (8.7%), mostly too low, where our mark was 5%. Their changes between faces were 38 to 43% off, against a mark of 35%, though about 89% had the right sign.", "doubts": ["Its planes and directions are indexed in the four-atom, face-centred cell."], "results": {"r²SCAN": {"ballistic_conductance_along": {"[1-10]": {"in_quanta_of_2e2_over_h_per_nm_of_width": 28.4, "per_area_of_the_cross_section_per_fOhm_m2": 0.722, "the_bulk's_per_fOhm_m2": 0.841, "over_the_bulk's": 0.859, "quanta_with_the_chemical_potential_shifted_by_eV": {"-0.2": 30.3, "-0.1": 29.2, "+0.1": 26.1, "+0.2": 24.3}, "conductivity_over_the_bulk's_if_all_states_had_one_lifetime": 0.789}, "[100]": {"in_quanta_of_2e2_over_h_per_nm_of_width": 28.8, "per_area_of_the_cross_section_per_fOhm_m2": 0.732, "the_bulk's_per_fOhm_m2": 0.853, "over_the_bulk's": 0.858, "quanta_with_the_chemical_potential_shifted_by_eV": {"-0.2": 30.0, "-0.1": 29.3, "+0.1": 26.7, "+0.2": 25.0}, "conductivity_over_the_bulk's_if_all_states_had_one_lifetime": 0.789}}, "density_of_states_at_the_chemical_potential_per_eV_and_atom_of_the_conductor": 0.751, "the_bulk's_density_of_states": 0.778, "work_function_eV": 4.04, "excess_energy_eV_per_atom": 0.089, "excess_energy_per_nominal_surface_J_m2": 1.36}, "PBEsol": {"lengths_scaled_by": 0.9942, "ballistic_conductance_along": {"[1-10]": {"in_quanta_of_2e2_over_h_per_nm_of_width": 29.7, "per_area_of_the_cross_section_per_fOhm_m2": 0.759, "the_bulk's_per_fOhm_m2": 0.887, "over_the_bulk's": 0.855, "quanta_with_the_chemical_potential_shifted_by_eV": {"-0.2": 31.4, "-0.1": 31.7, "+0.1": 26.3, "+0.2": 23.9}, "conductivity_over_the_bulk's_if_all_states_had_one_lifetime": 0.755}, "[100]": {"in_quanta_of_2e2_over_h_per_nm_of_width": 29.7, "per_area_of_the_cross_section_per_fOhm_m2": 0.759, "the_bulk's_per_fOhm_m2": 0.895, "over_the_bulk's": 0.848, "quanta_with_the_chemical_potential_shifted_by_eV": {"-0.2": 31.3, "-0.1": 31.6, "+0.1": 26.6, "+0.2": 24.4}, "conductivity_over_the_bulk's_if_all_states_had_one_lifetime": 0.755}}, "density_of_states_at_the_chemical_potential_per_eV_and_atom_of_the_conductor": 0.914, "the_bulk's_density_of_states": 0.891, "work_function_eV": 4.17, "excess_energy_eV_per_atom": 0.091, "excess_energy_per_nominal_surface_J_m2": 1.4}, "RPBE": {"lengths_scaled_by": 1.0112, "ballistic_conductance_along": {"[1-10]": {"in_quanta_of_2e2_over_h_per_nm_of_width": 28.6, "per_area_of_the_cross_section_per_fOhm_m2": 0.719, "the_bulk's_per_fOhm_m2": 0.842, "over_the_bulk's": 0.854, "quanta_with_the_chemical_potential_shifted_by_eV": {"-0.2": 30.5, "-0.1": 30.1, "+0.1": 25.4, "+0.2": 23.2}, "conductivity_over_the_bulk's_if_all_states_had_one_lifetime": 0.762}, "[100]": {"in_quanta_of_2e2_over_h_per_nm_of_width": 28.8, "per_area_of_the_cross_section_per_fOhm_m2": 0.724, "the_bulk's_per_fOhm_m2": 0.849, "over_the_bulk's": 0.853, "quanta_with_the_chemical_potential_shifted_by_eV": {"-0.2": 30.4, "-0.1": 30.1, "+0.1": 25.8, "+0.2": 23.7}, "conductivity_over_the_bulk's_if_all_states_had_one_lifetime": 0.762}}, "density_of_states_at_the_chemical_potential_per_eV_and_atom_of_the_conductor": 0.906, "the_bulk's_density_of_states": 0.905, "work_function_eV": 4.01, "excess_energy_eV_per_atom": 0.079, "excess_energy_per_nominal_surface_J_m2": 1.17}}, "agreement_on_the_conductance_per_area": {"[1-10]": {"range_across_methods_as_percent_of_their_mean": 5, "it_is": "below the bulk's in every method"}, "[100]": {"range_across_methods_as_percent_of_their_mean": 5, "it_is": "below the bulk's in every method"}}, "inside_the_film": {"about": "In r²SCAN. The shares of the conductance along [1-10] weigh each state by its projections on the atoms' spheres, which favour d orbitals.", "layers": 15, "spacings_of_the_top_layers_in_the_bulk_and_here_A": [[2.032, 1.88], [2.032, 2.063], [2.032, 2.022]], "percent_of_the_conductance_by_layer_from_the_top": [["Al", 1.1], ["Ti", 10.2], ["Al", 0.7], ["Ti", 14.6], ["Al", 0.7], ["Ti", 14.6], ["Al", 0.7], ["Ti", 14.9], ["Al", 0.7], ["Ti", 14.6], ["Al", 0.7], ["Ti", 14.6], ["Al", 0.7], ["Ti", 10.2], ["Al", 1.1]], "surface_states": {"about": "States with over three quarters of their weight within 5 Å of the outermost atoms. We haven't tested which of them are topological.", "percent_of_the_conductance": 4, "percent_of_the_atoms_that_lie_there": 40}}, "structure_in_r²SCAN": {"repeat_A": [[2.8119, 0.0, 0.0], [0.0, 2.8119, 0.0]], "currents'_directions": {"[1-10]": [1.0, 0.0, 0.0], "[100]": [0.707, 0.707, 0.0]}, "atoms_A": [["Al", 0.0, 0.0, 7.625], ["Ti", 1.406, 1.406, 9.505], ["Al", 0.0, 0.0, 11.569], ["Ti", 1.406, 1.406, 13.59], ["Al", 0.0, 0.0, 15.62], ["Ti", 1.406, 1.406, 17.639], ["Al", 0.0, 0.0, 19.67], ["Ti", 1.406, 1.406, 21.7], ["Al", 0.0, 0.0, 23.73], ["Ti", 1.406, 1.406, 25.761], ["Al", 0.0, 0.0, 27.78], ["Ti", 1.406, 1.406, 29.81], ["Al", 0.0, 0.0, 31.831], ["Ti", 1.406, 1.406, 33.895], ["Al", 0.0, 0.0, 35.775]]}, "run_times": ["r²SCAN relaxation of a bulk crystal, in VASP, 3 runs (1 to 2 atoms): 12 to 28 s each on 16 vCPUs (AMD EPYC).", "r²SCAN bands of a bulk crystal, in VASP (2 atoms): 629 s on 16 vCPUs (Intel Xeon).", "PBEsol relaxation of a bulk crystal, in VASP, 4 runs (1 to 2 atoms): 6 to 22 s each on 16 vCPUs (AMD EPYC).", "PBEsol bands of a bulk crystal, in VASP (2 atoms): 284 s on 16 vCPUs (AMD EPYC).", "RPBE relaxation of a bulk crystal, in VASP, 4 runs (1 to 2 atoms): 6 to 23 s each on 16 vCPUs (AMD EPYC).", "RPBE bands of a bulk crystal, in VASP (2 atoms): 62 s on 16 vCPUs (AMD EPYC).", "PBEsol relaxation of a film, in VASP, 2 runs (15 atoms): 378 to 1,212 s each on 16 vCPUs (AMD EPYC).", "r²SCAN relaxation of a film, in VASP (15 atoms): 1,669 s on 16 vCPUs (AMD EPYC).", "r²SCAN single point of a film, in VASP, 2 runs (15 atoms): 1,511 to 3,029 s each on 16 vCPUs (AMD EPYC, Intel Xeon).", "r²SCAN bands of a film, in VASP (15 atoms): 4,603 s on 16 vCPUs (AMD EPYC).", "r²SCAN single point of a bulk crystal, in VASP, 2 runs (1 to 2 atoms): 20 to 59 s each on 16 vCPUs (AMD EPYC).", "PBEsol bands of a film, in VASP (15 atoms): 3,341 s on 16 vCPUs (AMD EPYC).", "PBEsol single point of a bulk crystal, in VASP, 2 runs (1 to 2 atoms): 5 to 29 s each on 16 vCPUs (AMD EPYC).", "RPBE bands of a film, in VASP (15 atoms): 3,966 s on 16 vCPUs (AMD EPYC).", "RPBE single point of a bulk crystal, in VASP, 2 runs (1 to 2 atoms): 16 to 37 s each on 16 vCPUs (AMD EPYC, Intel Xeon)."]}